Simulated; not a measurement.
{"material": "amorphous SiO₂/largely crystalline HfO₂ with an oxide layer of 75% Sn and 25% Ga", "family": "dipole layers between amorphous silica and largely crystalline hafnia", "design": {"dopant": "Sn", "codopant": "Ga", "share": 25}, "added_cations_1e14_per_cm2": {"Ga": 1.81, "Sn": 5.44}, "method": "Learned potentials made this structure. NEP89 quenched the two films, and PET-MAD relaxed them, and then, with every mass set to 25 u, melted the middle of the stack at 5000 K, held it at 3200 K for 4.5 ps, cooled it to 1400 K in 9 ps and then to 100 K, and relaxed it. r²SCAN at 500 eV (PAW, Γ point, dipole correction) then relaxed it for up to 12 steps, towards 0.12 eV/Å. Atoms tagged 0 stayed where the potentials put them, and those tagged 2 moved as one body. The undoped stacks' and crystalline oxides' values were calculated beforehand in the DFT code, with the same PAW files. A threshold shift is the vacuum step of a blank, which is the same stack with a layer of HfO₂, less this stack's.", "check_against_measurements": "This method missed its check: for six elements, differences between mean shifts were 0.32 V off, where 0.25 was allowed and predicting no change gives 0.44. That supports a large change's direction, and not its size. The other quantities are unchecked. No measured shift was compared for Ga. No measured shift was compared for Sn.", "limits": "There is no silicon channel, gate metal or fixed charge, and the layer was put at the interface by hand. The potentials have no explicit long-range electrostatics. PET-MAD's energies favour large dipoles more than r²SCAN's do, so it probably exaggerates differences between layers. The slab's free faces can set its gap. The melt's height is fixed by an assumed volume for each oxide, which the added thickness mostly repeats.", "note": "This is one small glass. Its step scatters from glass to glass by 0.6 to 1.2 V, depending on the layer, so only the mean of many is a prediction. A state's shares are as the DFT code divides it among the atoms, and another division would give other shares.", "zero_of_the_shifts": "The blank only adds HfO₂ to HfO₂, which should shift nothing, yet its vacuum step lies 0.26 ± 0.05 V from that of the stack with no layer, for an unknown cause. So the zero of these shifts is unsure by about that much, and those from the blank were mostly more negative than the measured ones.", "threshold_shift_of_all_cells_V": {"mean": 0.114, "standard_error": 0.069, "cells": 120, "mean_from_the_stack_with_no_layer": 0.375}, "r2SCAN": {"vacuum_step_hafnia_less_silica_eV": -2.897, "slab_gap_eV": 2.46, "highest_filled_state_shares": {"Si": 0.03, "O": 0.96, "Hf": 0.0, "Ga": 0.0, "Sn": 0.01}, "lowest_empty_state_shares": {"Si": 0.01, "O": 0.56, "Hf": 0.13, "Ga": 0.02, "Sn": 0.28}, "threshold_shift_V": 1.492, "largest_force_left_eV_per_angstrom": 0.092, "dopants": {"Ga": {"effective_coordination_number": 4.05, "oxygen_bond_angstrom": 1.887, "share_of_its_oxygens_on_Si": 0.33, "share_of_its_oxygens_on_Hf": 0.56}, "Sn": {"effective_coordination_number": 4.66, "oxygen_bond_angstrom": 2.009, "share_of_its_oxygens_on_Si": 0.42, "share_of_its_oxygens_on_Hf": 0.5}}, "Si_O_Si_bridges": 39, "oxygens_on_one_Si": 18, "O_O_bonds": 0}, "structure_from_the_learned_potentials": {"cell_angstrom": [10.5, 10.5, 29.0], "elements": "Si O Si O O Si Si O Si O O O O Si O Si O O O O Si O Si O O Si Si Si O O O O Si O O Si O O O Si O O O Si O Si O O O O O O O Si Si O O O O O O O Si Si Si O Si O O Si O O O Hf O O O Hf Hf O Hf O O O O O O O O O O Hf O O O Hf O O O Hf O O O O O Hf O O O Hf O Hf O Hf Hf O Hf O O O O O Hf Hf O Hf Hf O O O Hf O Hf Hf O O Hf O O O Hf O Hf Hf Ga Sn O O O O O O O O O O Sn Sn O O Ga O Sn O Sn O Sn", "tags": "00001100011011111111101000011110101011010100110101001100111000000000110012211121221212212221111111212211222122122122121112221111221221122122211111111111111111111111111", "positions_angstrom": [[4.75, 7.036, 8.737], [2.42, 5.132, 5.991], [0.911, 1.338, 6.256], [9.968, 1.146, 5.487], [8.361, 0.645, 12.09], [7.41, 5.715, 9.407], [4.015, 5.354, 6.369], [6.361, 6.863, 8.947], [9.177, 10.267, 5.92], [8.619, 6.291, 10.267], [2.539, 7.682, 12.238], [8.077, 5.046, 8.09], [6.851, 7.219, 15.717], [6.965, 0.465, 11.305], [6.664, 4.799, 10.55], [9.575, 7.215, 11.158], [3.141, 4.782, 10.412], [6.741, 9.134, 13.642], [3.175, 2.652, 11.904], [2.177, 8.682, 9.626], [1.789, 4.712, 9.504], [4.184, 5.686, 7.978], [3.164, 8.267, 10.85], [8.884, 2.545, 8.202], [4.571, 6.675, 5.581], [6.017, 2.934, 6.344], [1.333, 4.062, 6.585], [2.816, 1.46, 16.729], [0.005, 6.266, 12.076], [3.374, 7.179, 15.082], [4.497, 0.974, 9.541], [9.097, 10.41, 7.56], [5.749, 1.399, 16.935], [2.568, 8.235, 5.6], [2.498, 4.825, 13.135], [8.727, 3.839, 7.228], [10.283, 8.125, 10.011], [7.084, 1.122, 9.808], [7.56, 3.459, 6.139], [7.118, 8.366, 12.293], [10.188, 4.301, 6.591], [5.08, 0.808, 18.335], [1.618, 2.688, 5.75], [0.97, 7.788, 8.953], [1.342, 6.221, 9.083], [9.557, 1.555, 11.503], [4.386, 8.223, 7.677], [9.096, 3.099, 11.647], [6.209, 0.022, 7.596], [9.882, 0.952, 10.023], [0.701, 8.116, 7.418], [10.209, 9.089, 5.4], [0.751, 3.96, 10.465], [3.434, 4.232, 11.911], [6.171, 10.5, 5.966], [0.667, 1.459, 7.856], [8.717, 8.083, 12.216], [4.899, 4.723, 12.41], [4.164, 7.194, 10.196], [5.818, 1.536, 5.504], [7.659, 10.104, 5.39], [1.819, 3.884, 8.106], [4.148, 8.184, 6.054], [5.887, 1.155, 8.705], [1.2, 8.951, 6.114], [4.926, 4.071, 5.951], [9.696, 1.158, 8.446], [5.078, 9.391, 5.464], [6.282, 6.973, 12.132], [6.346, 5.34, 12.054], [1.77, 10.483, 6.126], [5.759, 2.565, 7.914], [1.302, 7.599, 19.945], [4.318, 2.452, 23.186], [0.318, 9.456, 21.598], [6.865, 4.132, 19.899], [9.583, 4.136, 19.884], [1.698, 9.435, 19.044], [6.984, 7.702, 22.083], [2.264, 2.504, 17.947], [4.321, 5.951, 23.185], [3.175, 0.703, 23.608], [10.05, 0.244, 15.598], [5.617, 7.701, 23.555], [7.683, 9.54, 18.552], [0.32, 5.954, 21.597], [5.569, 9.455, 21.599], [6.665, 2.622, 17.633], [0.366, 4.202, 23.552], [8.094, 2.452, 21.794], [8.097, 5.953, 21.792], [3.688, 8.241, 16.951], [6.468, 7.573, 19.818], [6.738, 5.619, 17.872], [9.376, 2.062, 18.224], [5.739, 9.536, 19.376], [5.668, 8.529, 17.472], [1.434, 0.812, 19.91], [8.425, 4.202, 23.605], [0.18, 5.907, 19.527], [5.566, 2.454, 21.599], [3.177, 7.703, 23.607], [0.008, 3.777, 14.146], [9.038, 6.446, 18.566], [0.315, 2.451, 21.595], [9.57, 2.451, 23.182], [3.174, 4.203, 23.61], [2.63, 10.426, 17.235], [5.616, 4.201, 23.555], [9.573, 9.451, 23.186], [6.716, 0.766, 20.093], [9.57, 5.951, 23.182], [0.368, 0.703, 23.554], [8.355, 4.22, 18.217], [1.733, 4.203, 22.082], [2.847, 9.453, 21.795], [5.735, 2.428, 19.531], [5.569, 5.952, 21.598], [6.799, 0.387, 16.208], [10.451, 9.747, 18.041], [3.892, 6.275, 18.134], [8.427, 0.704, 23.61], [4.32, 9.453, 23.184], [6.983, 0.702, 22.084], [10.382, 6.797, 15.524], [8.86, 0.212, 17.279], [7.592, 7.648, 17.682], [1.717, 8.017, 17.371], [2.844, 2.453, 21.797], [2.848, 5.951, 21.795], [5.48, 5.787, 19.381], [5.617, 0.704, 23.557], [1.733, 0.702, 22.08], [0.221, 8.624, 16.108], [2.195, 4.819, 16.098], [8.095, 9.453, 21.801], [1.735, 7.702, 22.081], [4.388, 3.93, 19.158], [8.426, 7.7, 23.609], [0.368, 7.704, 23.553], [6.983, 4.202, 22.081], [1.688, 4.393, 19.733], [1.022, 0.739, 14.183], [0.481, 2.58, 19.346], [6.309, 9.097, 15.354], [2.863, 4.486, 17.959], [4.966, 4.732, 15.418], [4.443, 9.378, 15.318], [1.93, 1.887, 15.47], [4.061, 9.46, 11.456], [0.338, 1.358, 12.472], [8.446, 4.564, 16.15], [4.362, 1.886, 16.257], [1.392, 9.234, 14.597], [3.734, 8.974, 19.066], [6.754, 9.364, 11.073], [0.086, 4.893, 15.726], [3.212, 8.826, 13.722], [8.676, 8.769, 16.401], [0.094, 4.501, 17.713], [3.384, 5.359, 14.687], [7.335, 4.94, 13.304], [3.992, 0.942, 11.511], [5.811, 1.164, 12.184], [6.811, 5.317, 15.176], [2.852, 0.278, 13.223], [0.016, 4.326, 12.245]]}, "structure_after_r2SCAN": {"cell_angstrom": [10.5, 10.5, 29.0], "elements": "Si O Si O O Si Si O Si O O O O Si O Si O O O O Si O Si O O Si Si Si O O O O Si O O Si O O O Si O O O Si O Si O O O O O O O Si Si O O O O O O O Si Si Si O Si O O Si O O O Hf O O O Hf Hf O Hf O O O O O O O O O O Hf O O O Hf O O O Hf O O O O O Hf O O O Hf O Hf O Hf Hf O Hf O O O O O Hf Hf O Hf Hf O O O Hf O Hf Hf O O Hf O O O Hf O Hf Hf Ga Sn O O O O O O O O O O Sn Sn O O Ga O Sn O Sn O Sn", "tags": "00001100011011111111101000011110101011010100110101001100111000000000110012211121221212212221111111212211222122122122121112221111221221122122211111111111111111111111111", "positions_angstrom": [[4.75, 7.036, 8.737], [2.42, 5.132, 5.991], [0.911, 1.338, 6.256], [9.968, 1.146, 5.487], [8.296, 0.734, 12.102], [7.375, 5.687, 9.397], [4.015, 5.354, 6.369], [6.361, 6.863, 8.947], [9.177, 10.267, 5.92], [8.571, 6.239, 10.295], [2.34, 7.635, 12.09], [8.077, 5.046, 8.09], [6.634, 7.163, 15.484], [6.905, 0.477, 11.315], [6.548, 4.792, 10.511], [9.54, 7.178, 11.154], [3.151, 4.776, 10.334], [6.72, 9.188, 13.527], [3.228, 2.644, 11.825], [2.173, 8.723, 9.569], [1.786, 4.72, 9.47], [4.184, 5.686, 7.978], [3.108, 8.228, 10.792], [8.884, 2.545, 8.202], [4.571, 6.675, 5.581], [6.017, 2.934, 6.344], [1.333, 4.062, 6.585], [2.589, 1.457, 16.462], [-0.102, 6.208, 12.115], [3.179, 7.179, 14.866], [4.479, 0.882, 9.511], [9.097, 10.41, 7.56], [5.504, 1.405, 16.639], [2.568, 8.235, 5.6], [2.286, 4.741, 12.985], [8.727, 3.839, 7.228], [10.285, 8.072, 10.023], [7.037, 1.191, 9.849], [7.56, 3.459, 6.139], [7.092, 8.377, 12.208], [10.188, 4.301, 6.591], [4.823, 0.807, 18.033], [1.618, 2.688, 5.75], [0.97, 7.788, 8.953], [1.36, 6.234, 9.081], [9.401, 1.67, 11.384], [4.386, 8.223, 7.677], [8.92, 3.208, 11.403], [6.209, 0.022, 7.596], [9.812, 0.903, 10.014], [0.701, 8.116, 7.418], [10.209, 9.089, 5.4], [0.758, 3.944, 10.418], [3.354, 4.226, 11.83], [6.171, 10.5, 5.966], [0.667, 1.459, 7.856], [8.691, 8.111, 12.161], [4.731, 4.876, 12.412], [4.147, 7.184, 10.189], [5.818, 1.536, 5.504], [7.659, 10.104, 5.39], [1.819, 3.884, 8.106], [4.148, 8.184, 6.054], [5.887, 1.155, 8.705], [1.2, 8.951, 6.114], [4.926, 4.071, 5.951], [9.696, 1.158, 8.446], [5.078, 9.391, 5.464], [6.259, 6.989, 12.072], [6.228, 5.36, 11.997], [1.77, 10.483, 6.126], [5.759, 2.565, 7.914], [1.054, 7.566, 19.652], [4.053, 2.422, 22.884], [0.053, 9.425, 21.295], [6.605, 4.092, 19.615], [9.34, 4.104, 19.646], [1.437, 9.41, 18.755], [6.719, 7.671, 21.781], [2.058, 2.496, 17.684], [4.056, 5.92, 22.882], [2.91, 0.672, 23.305], [9.798, 0.259, 15.352], [5.352, 7.67, 23.253], [7.456, 9.509, 18.297], [0.055, 5.924, 21.295], [5.304, 9.424, 21.297], [6.399, 2.631, 17.352], [0.1, 4.171, 23.25], [7.829, 2.421, 21.492], [7.832, 5.922, 21.49], [3.449, 8.262, 16.683], [6.22, 7.547, 19.526], [6.478, 5.578, 17.579], [9.108, 2.056, 17.964], [5.501, 9.519, 19.075], [5.453, 8.529, 17.176], [1.184, 0.792, 19.619], [8.16, 4.172, 23.303], [-0.07, 5.874, 19.235], [5.301, 2.423, 21.296], [2.912, 7.672, 23.304], [-0.24, 3.701, 14.025], [8.778, 6.411, 18.32], [0.05, 2.42, 21.292], [9.305, 2.42, 22.88], [2.909, 4.172, 23.308], [2.39, 10.424, 16.952], [5.351, 4.171, 23.253], [9.308, 9.421, 22.883], [6.45, 0.751, 19.797], [9.304, 5.92, 22.88], [0.103, 0.673, 23.252], [8.105, 4.14, 17.982], [1.468, 4.172, 21.779], [2.582, 9.423, 21.493], [5.447, 2.407, 19.235], [5.304, 5.921, 21.296], [6.571, 0.393, 15.966], [10.197, 9.731, 17.756], [3.64, 6.276, 17.891], [8.162, 0.674, 23.308], [4.055, 9.422, 22.882], [6.718, 0.672, 21.782], [10.086, 6.781, 15.391], [8.59, 0.211, 16.998], [7.377, 7.617, 17.417], [1.483, 8.032, 17.088], [2.579, 2.423, 21.494], [2.582, 5.921, 21.493], [5.233, 5.774, 19.085], [5.352, 0.673, 23.254], [1.468, 0.671, 21.778], [-0.038, 8.635, 15.844], [1.914, 4.864, 15.882], [7.83, 9.422, 21.499], [1.47, 7.672, 21.779], [4.132, 3.926, 18.901], [8.161, 7.669, 23.307], [0.102, 7.673, 23.251], [6.718, 4.172, 21.779], [1.45, 4.36, 19.473], [0.779, 0.765, 13.958], [0.236, 2.566, 19.058], [6.108, 9.068, 15.165], [2.631, 4.481, 17.688], [4.657, 4.701, 15.359], [4.242, 9.389, 15.061], [1.677, 1.901, 15.232], [4.004, 9.371, 11.543], [0.229, 1.66, 12.325], [8.212, 4.507, 15.967], [4.121, 1.871, 15.95], [1.146, 9.228, 14.353], [3.499, 8.981, 18.781], [6.743, 9.387, 10.99], [-0.188, 4.883, 15.526], [2.991, 8.85, 13.517], [8.397, 8.788, 16.124], [-0.139, 4.45, 17.496], [3.148, 5.361, 14.505], [7.154, 4.872, 13.259], [3.932, 0.892, 11.44], [5.716, 1.102, 12.202], [6.518, 5.237, 15.087], [2.585, 0.292, 13.011], [-0.057, 4.26, 12.143]]}, "run_times": ["melt and quench of 2 cells with the learned potential PET-MAD, 64 runs (167 atoms): 2,105 to 6,058 s each on 4 vCPUs (AMD EPYC, Intel Xeon).", "r²SCAN relaxation, 128 runs (167 atoms): 113 to 1,350 s each on 16 vCPUs (AMD EPYC, Intel Xeon).", "HSE06 single point, 4 runs (167 atoms): 551 to 1,048 s each on 16 vCPUs (Intel Xeon)."]}